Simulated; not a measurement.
{"formula": "Rb2TlGaF6", "space_group": "Fm-3m", "property": "orbital make-up of the electronic states", "method": {"name": "r²SCAN, with Löwdin's projections of the states", "program": "our DFT code", "known_error": "In our tests on 61 crystals, our DFT code and VASP agreed within 0.05 eV on a centre and 1 point on a share nine times in ten, but another choice of orbitals often changes a share by 10 to 60% of itself, and typically moves a centre by 0.1 eV, or by 0.3 for an early metal's d and 0.7 for a metal's p."}, "notes": ["Our DFT code projects the states on free atoms' orbitals, made orthogonal by Löwdin's method, and our own script averages over energy, so counts and shares are approximate.", "A shell's centre is the mean energy of the middle 80% of its filled states, over all its element's atoms, and its marks are the means around their 10% and 90% points. Its count includes its share of the bonds, so a formally empty shell has one too.", "What a shell has below the lowest energy that is counted, as in the 2s bands of N, O and F, is left out, so its count can be short.", "Energies are from the valence-band top, and states are counted down to −12 eV, or −17 for Rb 4p, Tl 6s and Ga 4s. A shell may have gaps between its marks, so its centre is a mean and needn't be a level. Weight in a distant band can pull a mark far out, and the centre too.", "The shares of the highest filled and the lowest empty state are means over any states that are degenerate with them. Those within 0.3 eV can differ, since a flatter band nearby can outweigh that state.", "The rest of the states lies in shells that aren't named, such as most elements' outer s, or in no orbital, as between the atoms. Most metals' empty p shells aren't projected on, so their neighbours' counts and shares take in part of that weight.", "These states are calculated without spin–orbit coupling, which would split Rb 4p and Tl 6p.", "The remaining notes are on the crystal's structure and ground state.", "Without spin–orbit coupling, the gap in r²SCAN of a halide of Tl or Pb is typically about 10% too narrow.", "With spin–orbit coupling a gap in r²SCAN is usually too narrow, so it needn't be nearer the real one than the gap without."], "caution": "The crystal's structure or ground state is in some doubt; see the notes after the results.", "structure": {"cell": {"a": 9.012}, "sites": [["Rb", "8c", 0.25, 0.25, 0.25], ["Tl", "4a", 0, 0, 0], ["Ga", "4b", 0.5, 0.5, 0.5], ["F", "24e", 0.2897, 0, 0]], "relaxed_in": "r²SCAN", "starting_structure": "a calculated one from the Materials Project"}, "values": {"filled_shells": {"Rb 4p": {"electrons_per_atom": 6.0, "centre_eV": -9.28, "lower_mark_eV": -9.4, "upper_mark_eV": -9.1}, "Tl 6s": {"electrons_per_atom": 1.8, "centre_eV": -1.97, "lower_mark_eV": -5.5, "upper_mark_eV": -0.1}, "Tl 6p": {"electrons_per_atom": 0.4, "centre_eV": -3.93, "lower_mark_eV": -8.3, "upper_mark_eV": -2.7}, "Ga 4s": {"electrons_per_atom": 0.4, "centre_eV": -6.39, "lower_mark_eV": -6.8, "upper_mark_eV": -5.3}, "Ga 4p": {"electrons_per_atom": 0.6, "centre_eV": -4.34, "lower_mark_eV": -6.2, "upper_mark_eV": -2.6}, "F 2p": {"electrons_per_atom": 5.6, "centre_eV": -2.99, "lower_mark_eV": -4.9, "upper_mark_eV": -2.2}}, "shares_within_0.3_eV_of_the_valence_band_top_percent": {"Tl 6s": 53, "F 2p": 42, "Ga 4p": 1, "the rest": 3}, "shares_within_0.3_eV_of_the_conduction_band_bottom_percent": {"Tl 6p": 55, "Ga 4s": 9, "F 2p": 5, "Tl 6s": 1, "the rest": 28}, "shares_of_the_highest_filled_state_percent": {"Tl 6s": 52, "F 2p": 44, "Ga 4s": 1, "the rest": 3}, "shares_of_the_lowest_empty_state_percent": {"Tl 6p": 56, "Ga 4s": 11, "F 2p": 4, "the rest": 28}}, "ground_state": {"method": "r²SCAN", "program": "our DFT code", "energy_above_hull_meV_per_atom": 17, "magnetic_order": "none"}, "notes_on_the_results": {"notes": ["The highest energy at which Rb 4p holds most of the states is −9.18 eV, with no empty range between that and the next filled states.", "The remaining notes are on the crystal's structure and ground state.", "Another structure of this formula, one built by analogy with a form of Rb₂KGaF₆, in space group I4/m, lies 17 meV per atom below the crystal."]}, "run_times": {"this_property": ["Our DFT code, r²SCAN single point with density of states (10 atoms, 5×5×5 k-mesh, 11×11×11 k-mesh for the density of states): 7 s on 16 vCPUs (Intel Xeon)."]}}